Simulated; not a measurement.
{"formula": "Sb2TeS2", "space_group": "R3m", "property": "piezoelectric response", "method": {"name": "r²SCAN+rVV10, from the Berry phases and stresses of strained cells, the Born charges and the vibrations at Γ, at 0 K, with the response to a field in r²SCAN", "program": "dft", "known_error": "In our tests of r²SCAN on three crystals like wurtzite, d₃₃ was 2 to 20% from the measured one, and a soft crystal's coefficients, or those whose electrons' and atoms' parts largely cancel, can be much further off."}, "notes": ["The coefficients are the independent ones of one domain, in Voigt's notation, with x along a and y in the plane of a and b. e is for a held strain, and d for a free crystal.", "The values leave out spin–orbit coupling.", "The remaining notes are on the crystal's structure and ground state.", "Without spin–orbit coupling, a narrow gap in r²SCAN+rVV10 of a compound of Sb, Te, Hg or Tl can be too wide as well as too narrow.", "With spin–orbit coupling a gap in r²SCAN+rVV10 is usually too narrow, so it needn't be nearer the real one than the gap without."], "values": {"largest_longitudinal_e_C_per_m2": 4.13, "largest_longitudinal_d_pC_per_N": 114, "largest_shear_d_pC_per_N": 221, "size_of_hydrostatic_d_pC_per_N": 17.6, "largest_longitudinal_g_mV_m_per_N": 127, "largest_thickness_coupling_k2_percent": 8.7, "largest_shear_thickness_coupling_k2_percent": 13.2, "largest_clamped_film_e31f_C_per_m2": 6.25, "largest_harvesting_figure_GPa": 12.7, "e_C_per_m2": {"e15": -0.72, "e22": 4.02, "e31": -0.23, "e33": -0.74}, "d_pC_per_N": {"d15": -134, "d22": 88.3, "d31": 1.5, "d33": -20.6}, "elastic_constants_GPa": {"C11": 91.0, "C12": 31.3, "C13": 19.9, "C33": 38.8, "C44": 17.7, "C14": -9.3}}, "structure": {"cell": {"a": 4.026, "c": 28.719}, "sites": [["Sb", "3a", 0, 0, 0], ["Sb", "3a", 0, 0, 0.2121], ["Te", "3a", 0, 0, 0.3958], ["S", "3a", 0, 0, 0.6048], ["S", "3a", 0, 0, 0.8312]], "relaxed_in": "r²SCAN+rVV10", "starting_structure": "a calculated one from the Alexandria database"}, "ground_state": {"method": "r²SCAN+rVV10", "program": "dft", "energy_above_hull_meV_per_atom": 44, "magnetic_order": "none"}, "notes_on_the_results": {"notes": ["The longitudinal e is largest in size along (x, y, z) = (0.00, −0.99, 0.13), at −4.13 C/m². Of that, −0.40 comes from the electrons with the atoms held, and −3.73 from the atoms' shifts, to which the vibration at 35 cm⁻¹ (78% Sb and 20% Te, by kinetic energy) gives −2.70.", "A plate's most nearly longitudinal thickness vibration has a coupling k² of up to 8.7%, with the plate's normal along c. Along it, the static permittivity with the cell held is 16.7, and the stiffness against stretching is 39 GPa. A shear thickness vibration's k² is up to 13.2%, with the normal along (x, y, z) = (0.35, 0.64, 0.69). Its motion is along (x, y, z) = (0.94, −0.32, 0.16), with an e of 2.23 C/m² in size and a stiffness at zero field of 20.9 GPa. The static permittivity along that normal is 176.", "In a film that its substrate holds in the plane, the transverse coefficient e₃₁,f, which is the charge on its faces for a stretch in the plane, is up to 6.25 C/m² in size, with the film's normal along (x, y, z) = (0.00, 1.00, 0.01). With that normal, e₃₁,f is −6.25 C/m² for a stretch along (x, y, z) = (1.00, 0.00, 0.00), against −1.00 for one across that. Of the −6.25, −0.54 comes from the electrons with the atoms held, and −5.71 from the atoms' shifts, to which the vibration at 35 cm⁻¹ (78% Sb and 20% Te, by kinetic energy) gives −3.07. The harvesting figure e₃₁,f²/ε is up to 12.7 GPa, with the normal along (x, y, z) = (0.00, 1.00, 0.00), where the film's relative permittivity is 346.", "In size, the largest longitudinal d is 114 pC/N, along (x, y, z) = (0.00, −0.93, 0.36). The largest voltage coefficient g of a plate with electrodes on its faces, which is d over the free crystal's permittivity, both along its normal, is 127 mV m/N, along c. The largest shear coefficient of any cut is 221 pC/N in size, with the field along a, and the shear in a plane that contains the field. The hydrostatic coefficient, which is the polarisation that an equal pressure on all sides gives, is 17.6 pC/N in size. For a field along the polar axis, in whichever sense gives the larger result, the least of the three principal strain coefficients is −1.5 pC/N."]}, "run_times": {"this_property": ["r²SCAN+rVV10 finite-difference Γ-point phonons with their ground state, 2 runs (5 atoms): 26 s (200 k-points) and 56 s (722 k-points) on 16 vCPUs (AMD EPYC).", "r²SCAN DFPT permittivity and Born charges with their ground state (5 atoms, 200 k-points, 1,350-point k-mesh for the density and further k-points of its own for the field's response): 66 s on 16 vCPUs (AMD EPYC).", "r²SCAN+rVV10 single point with Berry-phase polarisation (5 atoms, 11×11×11 k-mesh): 78 s on 4 vCPUs (AMD EPYC).", "r²SCAN+rVV10 single point with Berry-phase polarisation, 4 runs (5 atoms, 11×11×11 k-mesh): 46 to 47 s each on 16 vCPUs (AMD EPYC), summing to 3.1 min.", "Together these used 94 vCPU-minutes."]}}